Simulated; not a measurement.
{"formula": "V6RuIr5", "space_group": "Cmmm", "property": "orbital make-up of the electronic states", "method": {"name": "r²SCAN, with Löwdin's projections of the states", "program": "our DFT code", "known_error": "In our tests on 61 crystals, our DFT code and VASP agreed within 0.05 eV on a centre and 1 point on a share nine times in ten, but another choice of orbitals often changes a share by 10 to 60% of itself, and typically moves a centre by 0.1 eV, or by 0.3 for an early metal's d and 0.7 for a metal's p."}, "notes": ["Our DFT code projects the states on free atoms' orbitals, made orthogonal by Löwdin's method, and our own script averages over energy, so counts and shares are approximate.", "A shell's centre is the mean energy of the middle 80% of its filled states, over all its element's atoms, and its marks are the means around their 10% and 90% points. Its count includes its share of the bonds, so a formally empty shell has one too.", "Energies are from the Fermi level, and states are counted down to −12 eV, or −17 for V 3d. A shell may have gaps between its marks, so its centre is a mean and needn't be a level. Weight in a distant band can pull a mark far out, and the centre too.", "Densities of states are of both spins, and are converged to about 5%, except beside narrow peaks and in dips. Those at the Fermi level are averaged over about 0.1 eV, so beside a steep edge they take in its tail.", "The rest of the states lies in shells that aren't named, such as most elements' outer s, or in no orbital, as between the atoms. Most metals' empty p shells aren't projected on, so their neighbours' counts and shares take in part of that weight.", "These states are calculated without spin–orbit coupling, which would split Ir 5d.", "The remaining notes are on the crystal's structure and ground state.", "r²SCAN can give a metal moments that are too large, or that the real one lacks, and can choose the wrong order."], "caution": "The crystal's structure or ground state is in some doubt; see the notes after the results.", "structure": {"cell": {"a": 3.913, "b": 11.743, "c": 7.163}, "sites": [["V", "4k", 0, 0, 0.2464], ["V", "8n", 0, 0.3335, 0.2491], ["Ru", "2b", 0.5, 0, 0], ["Ir", "2c", 0.5, 0, 0.5], ["Ir", "4i", 0, 0.1671, 0], ["Ir", "4j", 0, 0.1665, 0.5]], "relaxed_in": "r²SCAN", "starting_structure": "a calculated one from the Alexandria database"}, "values": {"filled_shells": {"V 3d": {"electrons_per_atom": 3.8, "centre_eV": -2.27, "lower_mark_eV": -5.1, "upper_mark_eV": -0.3}, "Ru 4d": {"electrons_per_atom": 7.3, "centre_eV": -2.82, "lower_mark_eV": -5.1, "upper_mark_eV": -0.8}, "Ir 5d": {"electrons_per_atom": 7.9, "centre_eV": -3.59, "lower_mark_eV": -5.5, "upper_mark_eV": -1.2}}, "states_at_the_fermi_level_per_eV_per_atom": 0.97, "mean_states_per_eV_per_atom_in_ranges_from_the_fermi_level": {"−1.5 to 0 eV": 0.97, "−0.3 to 0 eV": 0.94, "0 to 0.3 eV": 0.87, "0 to 1.5 eV": 1.11}, "shares_at_the_fermi_level_percent": {"V 3d": 66, "Ir 5d": 20, "Ru 4d": 5, "the rest": 9}, "states_at_the_fermi_level_per_eV_per_atom_of_its_element": {"V 3d": 1.27, "Ru 4d": 0.63, "Ir 5d": 0.47}}, "ground_state": {"method": "r²SCAN", "program": "our DFT code", "energy_above_hull_meV_per_atom": 64, "magnetic_order": "antiferromagnetic", "kind_of_order_is_decided_in_this_method": false}, "notes_on_the_results": {"notes": ["Within 1.5 eV of the Fermi level the density of states, per eV and atom and averaged over about 0.1 eV, is highest (1.45) at +1.25 eV. Within 1.5 eV of the Fermi level it is lowest (0.79) at −1.40 eV.", "The remaining notes are on the crystal's structure and ground state.", "The magnetic order is undecided, since the lowest states are too close to rank with confidence."]}, "run_times": {"this_property": ["Our DFT code, r²SCAN single point with density of states (24 atoms, 135 k-points, 918-point k-mesh for the density of states, spin-polarised): 4.8 min on 16 vCPUs (Intel Xeon)."]}}